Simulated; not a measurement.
{"formula": "CaSc4Cu5", "space_group": "P4/mmm", "property": "orbital make-up of the electronic states", "method": {"name": "r²SCAN, with Löwdin's projections of the states", "program": "our DFT code", "known_error": "In our tests on 61 crystals, our DFT code and VASP agreed within 0.05 eV on a centre and 1 point on a share nine times in ten, but another choice of orbitals often changes a share by 10 to 60% of itself, and typically moves a centre by 0.1 eV, or by 0.3 for an early metal's d and 0.7 for a metal's p."}, "notes": ["Our DFT code projects the states on free atoms' orbitals, made orthogonal by Löwdin's method, and our own script averages over energy, so counts and shares are approximate.", "A shell's centre is the mean energy of the middle 80% of its filled states, over all its element's atoms, and its marks are the means around their 10% and 90% points. Its count includes its share of the bonds, so a formally empty shell has one too.", "Energies are from the Fermi level, and states are counted down to −12 eV, or −17 for Sc 3d. A shell may have gaps between its marks, so its centre is a mean and needn't be a level. Weight in a distant band can pull a mark far out, and the centre too.", "Densities of states are of both spins, and are converged to about 5%, except beside narrow peaks and in dips. Those at the Fermi level are averaged over about 0.1 eV, so beside a steep edge they take in its tail.", "The rest of the states lies in shells that aren't named, such as most elements' outer s, or in no orbital, as between the atoms. Most metals' empty p shells aren't projected on, so their neighbours' counts and shares take in part of that weight.", "The empty d shell of Ca is projected on for the shares, and not for the counts.", "The d shells of Ca and Sc are wide enough to take in part of the neighbours' states, so their weight in the filled states and at the Fermi level can be too high."], "values": {"filled_shells": {"Sc 3d": {"electrons_per_atom": 2.0, "centre_eV": -1.88, "lower_mark_eV": -4.0, "upper_mark_eV": -0.2}, "Cu 3d": {"electrons_per_atom": 9.7, "centre_eV": -3.28, "lower_mark_eV": -3.8, "upper_mark_eV": -2.7}}, "states_at_the_fermi_level_per_eV_per_atom": 0.6, "mean_states_per_eV_per_atom_in_ranges_from_the_fermi_level": {"−1.5 to 0 eV": 0.54, "−0.3 to 0 eV": 0.67, "0 to 0.3 eV": 0.65, "0 to 1.5 eV": 0.79}, "shares_at_the_fermi_level_percent": {"Sc 3d": 51, "Ca 3d": 9, "Cu 3d": 7, "the rest": 33}, "states_at_the_fermi_level_per_eV_per_atom_of_its_element": {"Ca 3d": 0.52, "Sc 3d": 0.76, "Cu 3d": 0.087}}, "structure": {"cell": {"a": 3.286, "c": 16.51}, "sites": [["Ca", "1a", 0, 0, 0], ["Sc", "2g", 0, 0, 0.2099], ["Sc", "2g", 0, 0, 0.4031], ["Cu", "1d", 0.5, 0.5, 0.5], ["Cu", "2h", 0.5, 0.5, 0.1243], ["Cu", "2h", 0.5, 0.5, 0.3055]], "relaxed_in": "r²SCAN", "starting_structure": "a calculated one from the Alexandria database"}, "ground_state": {"method": "r²SCAN", "program": "our DFT code", "energy_above_hull_meV_per_atom": 26, "magnetic_order": "none"}, "notes_on_the_results": {"notes": ["Within 1.5 eV of the Fermi level the density of states, per eV and atom and averaged over about 0.1 eV, is highest (1.37) at +0.70 eV. It stays above half of that from +0.23 to +0.93 eV. Within 1.5 eV of the Fermi level it is lowest (0.26) at the lower end of that range."]}, "run_times": {"this_property": ["Our DFT code, r²SCAN single point with density of states, 2 runs (10 atoms, 363 k-points, 1,600-point k-mesh for the density of states): 23 s each on 16 vCPUs (AMD EPYC).", "Of these, the runs added for the analysis of the shells (methods run: r²SCAN) used 6.1 vCPU-minutes.", "Of these, the runs added for the analysis of the Fermi level (methods run: r²SCAN) used 6.1 vCPU-minutes.", "A calculation may also rest on runs that weren't added for it."]}}